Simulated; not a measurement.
{"title": "an adsorbed TiBr taking Br from the terrace, and leaving as TiBr₂, on Ti(0001) with 4 Br on the cell's terrace", "sort": "a metal adatom's uptake of a ligand, and its desorption", "process": "chemical etching, by neutral molecules or atoms in a vacuum, with no ions, light or solvent", "equation": "*TiBr + *Br → TiBr₂(g)", "notation": "A star marks an atom or group that is bound to the metal, and (g) one molecule in the gas. The adatom is written with every ligand that touches it, whether or not that also touches the terrace.", "surface": "Ti(0001), with one Ti adatom as *TiBr, and 4 further Br on the terrace in each cell (3.4 per nm²). A learned potential relaxed 240 arrangements, and DFT 3 of the lowest that have just those ligands on the adatom, a further Br near it and a whole terrace. The lowest that kept those ligands and the terrace in DFT began the search for paths. But the energies count from a form that r²SCAN+rVV10 puts about 0.19 eV lower. It came from a later check, which compared the minima that DFT had already met with any new ones that a learned potential proposed and DFT relaxed, with the further Br at any distance. Another may be lower still.", "series": [{"series": "A metal's adatom takes a ligand from the terrace and desorbs (the element that it takes: Br; the atoms of that element that it already has: 1; its other ligands, which are O atoms: 0; the atoms of that element on the cell's terrace: 4)", "what_changes": "the metal and its face", "here": "Ti on Ti(0001)"}, {"series": "A metal's adatom takes a ligand from the terrace and desorbs (the metal and its face: Ti on Ti(0001); the atoms of that element that it already has: 1; its other ligands, which are O atoms: 0; the atoms of that element on the cell's terrace: 4)", "what_changes": "the element that it takes", "here": "Br"}, {"series": "A metal's adatom takes a ligand from the terrace and desorbs (the metal and its face: Ti on Ti(0001); the element that it takes: Br; its other ligands, which are O atoms: 0; the atoms of that element on the cell's terrace: 4)", "what_changes": "the atoms of that element that it already has", "here": 1}, {"series": "A metal's adatom takes a ligand from the terrace and desorbs (the metal and its face: Ti on Ti(0001); the element that it takes: Br; the atoms of that element that it already has: 1; its other ligands, which are O atoms: 0)", "what_changes": "the atoms of that element on the cell's terrace", "here": 4}], "method": {"slab": "The slab was cut from the bulk crystal, with 4 atomic layers. The lowest 2 are held at the bulk's places. For this record DFT relaxed all but the 32 held atoms of the slab's 70 (Ti₆₅Br₅), in a periodic cell of 11.71 by 11.71 Å at 120° (1.19 nm²) that is 22.5 Å high.", "dft": "Plane-wave PAW DFT, with a cutoff of 510 eV (around which the plane waves fade out), a 3×3 mesh of k-points centred on Γ, Gaussian smearing of 0.2 eV and a dipole correction. Each gas is one molecule in a box, at the same cutoff. Structures were converged on r²SCAN+rVV10's own forces, to 0.03 eV/Å unless a doubt says otherwise, by our optimiser, in which a learned potential only chooses the next point. Each energy is then a single point with a search for lower electronic states, magnetic ones included. That search keeps the metal's magnetic order.", "search": "Paths were searched with the potential PET-MAD (PET-MAD-S 1.6, learned from r²SCAN without spin), with D3(BJ) added. From 6 choices of reacting atoms it relaxed 436 poses with the bonds half made, tried to climb from 12 of them to saddles, and drove the bonds from 40 other starts, and found 46 paths, repeats included. The choices were of these sorts: with Br pulled along the terrace; with Br pulled off the terrace. 4 of the lowest paths were then tried in DFT. Each saddle has a negative curvature in DFT, and was followed down on both sides. A lower path, or another reaction altogether, may exist. Beside those counts, a second search from 45 new starts, with another learned potential, offered DFT three further paths. DFT's choice at that stage came from it. The path from those searches leaves out a move of over 1 Å on the terrace. So a learned potential tried 78 hops, turns and uptakes, in search of a whole route, with any minima that the terrace's symmetry or an exchange of like atoms relates taken as one. DFT sized 1 route, by a few steps of relaxation at new minima, and across the proposed modes of new saddles. The record gives the best that DFT then followed, with each saddle converged and followed down on both sides. ", "zero_point_terms": "They are harmonic, from the vibrations of 9 atoms at and around the reacting bonds, with all the others held.", "warnings": "The optimiser's points go through the program's interface for dynamics, which can warn of a trajectory's energy whenever the search jumps to an unrelated structure. A real change of electronic state at a given structure shows against its single point, and is then listed as a doubt."}, "known_errors": ["This sort of step hasn't been checked against measurements. In a related check of 14 measured bonds of H, O, Cl and I atoms to metals, r²SCAN+rVV10 overbound by a mean 12% (28% in the four with a halogen), where RPBE erred by 5%.", "In 25 such steps whose site and path were searched again, from other seeds and harder, the barrier moved by a mean 0.09 eV (16%). It fell by 0.1 to 0.2 eV in four, and rose by 0.1 to 0.5 eV in six. ", "Energies are electronic ones, extrapolated to no smearing, with no zero-point, thermal or entropy terms and no spin–orbit coupling. They hold for this slab and coverage, and the slab's size wasn't varied for this case.", "The adatom stands for one that a step edge, an ion or earlier etching has supplied, and the cost of making it isn't included. Real metals often etch through a thicker reacted layer, or as dimers and trimers, which weren't calculated."], "doubts": ["The leaving molecule has an open shell, for which semilocal DFT without spin–orbit coupling is less sure. That bears only on the energies to the gas."], "reacting_bonds": {"mechanism_searched": "The adatom binds one more Br, which may also stay bound to the terrace. The path ends at the adsorbed TiBr₂, if that has a minimum, and the desorption is then given only as an energy.", "bonds_to_form": ["Ti65–Br68"], "bonds_free_to_break_or_stay": ["Ti50–Br68", "Ti51–Br68", "Ti55–Br68"]}, "outcome": "One saddle was found on the path. The step's largest rise is from the surface before the step to the products apart. At the path's end the new ligand is on 2 terrace atoms.", "values": [{"quantity": "barrier", "definition": "The energy of the saddle less that of the surface before the step.", "eV": {"r²SCAN+rVV10": 0.11, "rev-vdW-DF2": 0.06, "RPBE": 0.06}, "agreement": "The slab's 2 methods with dispersion span 0.05 eV, or 45% of r²SCAN+rVV10's value.", "zero_point_term_to_add_eV": {"r²SCAN+rVV10": -0.01}}, {"quantity": "reverse barrier", "definition": "The energy of the saddle less that of the path's end.", "eV": {"r²SCAN+rVV10": 0.09, "rev-vdW-DF2": 0.2, "RPBE": 0.16}, "agreement": "The slab's 2 methods with dispersion span 0.11 eV.", "zero_point_term_to_add_eV": {"r²SCAN+rVV10": -0.01}}, {"quantity": "largest rise", "definition": "Each method's own largest rise from one state to a later one, between the reactants and the products, among the states that it calculated. In r²SCAN+rVV10 it's from the surface before the step to the products apart.", "eV": {"r²SCAN+rVV10": 4.93, "rev-vdW-DF2": 5.41, "RPBE": 3.85}, "agreement": "The slab's 2 methods with dispersion span 0.48 eV, or 10% of r²SCAN+rVV10's value.", "zero_point_term_to_add_eV": {"r²SCAN+rVV10": -0.05}}, {"quantity": "reaction energy", "definition": "The energy of the products apart less that of the surface before the step. It's negative where the step releases energy. The surface after is the lowest of 3 relaxed forms.", "eV": {"r²SCAN+rVV10": 4.93, "rev-vdW-DF2": 5.27, "RPBE": 3.75}, "agreement": "The slab's 2 methods with dispersion agree on the sign, and span 0.34 eV, or 7% of r²SCAN+rVV10's value. RPBE, without dispersion, has the same sign as r²SCAN+rVV10.", "zero_point_term_to_add_eV": {"r²SCAN+rVV10": -0.05}}, {"quantity": "reaction energy before anything leaves", "definition": "The energy of the path's end less that of the surface before the step. The path's end may not be the adsorbed product's lowest form.", "eV": {"r²SCAN+rVV10": 0.02, "rev-vdW-DF2": -0.14, "RPBE": -0.1}, "agreement": "The slab's 2 methods with dispersion lie on both sides of zero, and span 0.16 eV.", "zero_point_term_to_add_eV": {"r²SCAN+rVV10": 0.0}}, {"quantity": "desorption energy of what leaves", "definition": "The energy of the products apart less that of the path's end. It includes the surface's relaxation afterwards, and no barrier to it was searched for. The path's end may not be the adsorbed product's lowest form.", "eV": {"r²SCAN+rVV10": 4.92, "rev-vdW-DF2": 5.41, "RPBE": 3.85}, "agreement": "The slab's 2 methods with dispersion agree on the sign, and span 0.49 eV, or 10% of r²SCAN+rVV10's value. RPBE, without dispersion, has the same sign as r²SCAN+rVV10.", "zero_point_term_to_add_eV": {"r²SCAN+rVV10": -0.05}}], "rate_constants": {"about": "log₁₀ of rates in s⁻¹ over one saddle at one site, by harmonic transition-state theory. Each takes its method's energies, and r²SCAN+rVV10's quantum vibrations of the atoms that the zero-point terms cover, with those under 50 cm⁻¹ raised to that. The spread is that of the methods with dispersion. It isn't the whole error, since tunnelling, other paths, anharmonic motion and the other atoms' entropy are left out. None is given where a barrier is too low for the theory, or from a molecule that the method binds by under 3kT. They haven't been checked against measurements, and aren't rates of growth or etching.", "tables": [{"of": "From the surface before the step over the saddle. The products lie above this saddle, so the whole step can be far slower.", "rates": [{"celsius": 25, "log10_per_second": {"r²SCAN+rVV10": 10.8, "rev-vdW-DF2": 11.5, "RPBE": 11.5}, "spread_in_decades": 0.7}, {"celsius": 250, "log10_per_second": {"r²SCAN+rVV10": 11.5, "rev-vdW-DF2": 12.0, "RPBE": 12.0}, "spread_in_decades": 0.5}, {"celsius": 600, "log10_per_second": {"r²SCAN+rVV10": 11.9, "rev-vdW-DF2": 12.2, "RPBE": 12.2}, "spread_in_decades": 0.3}]}, {"of": "Backwards from the path's end over the saddle.", "rates": [{"celsius": 25, "log10_per_second": {"r²SCAN+rVV10": 11.0, "rev-vdW-DF2": 9.1, "RPBE": 9.8}, "spread_in_decades": 1.9}, {"celsius": 250, "log10_per_second": {"r²SCAN+rVV10": 11.6, "rev-vdW-DF2": 10.6, "RPBE": 11.0}, "spread_in_decades": 1.0}, {"celsius": 600, "log10_per_second": {"r²SCAN+rVV10": 12.0, "rev-vdW-DF2": 11.3, "RPBE": 11.6}, "spread_in_decades": 0.7}]}]}, "notes": ["In the surface after the step the other adsorbed Br atoms are in the lowest arrangement that was relaxed for this record, so the energies to the gas include their rearranging.", "A separate search found no form of the adsorbed product that lies more than 0.05 eV below the path's end in r²SCAN+rVV10.", "rev-vdW-DF2's values are less sure, since the program warned of the surface after the step, the saddle and the path's end (unconfirmed state).", "In rev-vdW-DF2 the atoms' moments differ much from r²SCAN+rVV10's in the surface before the step, the surface after the step, the saddle and the path's end.", "In RPBE the atoms' moments differ much from r²SCAN+rVV10's in the surface before the step, the surface after the step, the saddle and the path's end."], "states": {"about": "All of these are r²SCAN+rVV10's, unless a key names another method. An atom's number is its place in the cell, and a bonded neighbour is any atom within about 1.3 times the sum of the covalent radii, which at a saddle can be a mere contact. Energies count from the surface before the step, with any arriving gas far away. An imaginary wavenumber is from DFT's curvature along a direction that the optimiser's model gave, so its size is a lower limit. Bader's charges are left out where their basins were doubtful, and on a slab with covalent bonds between like atoms, where their signs can mislead. Löwdin's are on another scale, and are too positive by the electrons that their orbitals miss, as their mean shows. Atoms' moments are Hirshfeld's. Where a molecule has no bound empty level, its LUMO is a state of its box. A d band's centre is taken from 10 eV below the Fermi level to 5 eV above. The dipole is the whole cell's, and is positive where its positive end is on top.", "in_order": [{"state": "the surface before the step", "is": "a minimum", "energy_eV": 0.0, "lengths_Å": {"Ti65–Br68": 3.95, "Ti50–Br68": 2.68, "Ti51–Br68": 2.65, "Ti55–Br68": 2.68}, "bonded_neighbours_Å": {"Ti50": "Br68 2.68, 9 Ti at 2.83 to 3.10", "Ti51": "Br68 2.65, 9 Ti at 2.80 to 2.98", "Ti55": "Br68 2.68, 9 Ti at 2.83 to 3.10", "Ti65": "Ti54 2.31, Ti53 3.03, Ti58 3.03, Ti49 3.34, Ti59 3.34, Br66 2.73", "Br68": "Ti51 2.65, Ti50 2.68, Ti55 2.68"}, "loewdin_charges_e": {"Ti50": 0.34, "Ti51": 0.29, "Ti55": 0.34, "Ti65": 0.34, "Br68": -0.33, "mean of all atoms": 0.16}, "moments_muB": {"cell": 11.06, "Ti50": -0.91, "Ti51": -0.89, "Ti55": -0.91, "Ti65": 1.48, "Br68": -0.09}, "work_function_eV": 3.63, "d_band_centres_from_the_fermi_level_eV": {"Ti50": 0.85, "Ti51": 0.82, "Ti55": 0.85, "Ti65": 1.18}, "cell's_moment_by_method_muB": {"r²SCAN+rVV10": 11.1, "rev-vdW-DF2": 10.3, "RPBE": 11.4}, "dipole_e_Å": 0.31}, {"state": "the path's start", "is": "a minimum", "energy_eV": 0.0, "lengths_Å": {"Ti65–Br68": 3.95, "Ti50–Br68": 2.68, "Ti51–Br68": 2.65, "Ti55–Br68": 2.68}}, {"state": "the saddle", "is": "a saddle", "energy_eV": 0.11, "lengths_Å": {"Ti65–Br68": 2.99, "Ti50–Br68": 2.67, "Ti51–Br68": 3.13, "Ti55–Br68": 2.67}, "angles_deg": {"Ti50–Br68–Ti65": 73, "Ti51–Br68–Ti65": 123, "Ti55–Br68–Ti65": 73}, "imaginary_wavenumber_per_cm": 49, "bonded_neighbours_Å": {"Ti50": "Br68 2.67, 10 Ti at 2.80 to 3.37", "Ti51": "9 Ti at 2.81 to 3.03, Br68 3.13", "Ti55": "Br68 2.67, 10 Ti at 2.80 to 3.37", "Ti65": "Ti54 2.30, Ti58 3.18, Ti53 3.18, Ti59 3.32, Ti49 3.32, Ti55 3.37, Ti50 3.37, Br66 2.82, Br68 2.99", "Br68": "Ti55 2.67, Ti50 2.67, Ti65 2.99, Ti51 3.13"}, "loewdin_charges_e": {"Ti50": 0.33, "Ti51": 0.28, "Ti55": 0.32, "Ti65": 0.39, "Br68": -0.35, "mean of all atoms": 0.16}, "moments_muB": {"cell": 10.87, "Ti50": -0.76, "Ti51": -1.13, "Ti55": -0.76, "Ti65": 1.45, "Br68": -0.05}, "work_function_eV": 3.71, "dipole_e_Å": 0.25}, {"state": "the path's end", "is": "a minimum", "energy_eV": 0.02, "lengths_Å": {"Ti65–Br68": 2.64, "Ti50–Br68": 2.74, "Ti51–Br68": 3.87, "Ti55–Br68": 2.74}, "bonded_neighbours_Å": {"Ti50": "Br68 2.74, 9 Ti at 2.79 to 3.09", "Ti51": "9 Ti at 2.72 to 3.03", "Ti55": "Br68 2.74, 9 Ti at 2.79 to 3.09", "Ti65": "Ti54 2.32, Ti53 3.13, Ti58 3.13, Ti49 3.29, Ti59 3.29, Br68 2.64, Br66 2.73", "Br68": "Ti65 2.64, Ti50 2.74, Ti55 2.74"}, "loewdin_charges_e": {"Ti50": 0.35, "Ti51": 0.21, "Ti55": 0.35, "Ti65": 0.41, "Br68": -0.34, "mean of all atoms": 0.16}, "moments_muB": {"cell": 10.04, "Ti50": -0.96, "Ti51": -1.26, "Ti55": -0.96, "Ti65": 1.24, "Br68": -0.05}, "work_function_eV": 3.79, "dipole_e_Å": 0.2}, {"state": "the surface after the step", "is": "a minimum", "bonded_neighbours_Å": {"Ti50": "9 Ti at 2.76 to 2.98", "Ti51": "Br70 2.64, 9 Ti at 2.77 to 3.00", "Ti55": "Br69 2.65, 9 Ti at 2.77 to 3.00"}, "loewdin_charges_e": {"Ti50": 0.21, "Ti51": 0.27, "Ti55": 0.27, "mean of all atoms": 0.17}, "moments_muB": {"cell": 4.17, "Ti50": -1.28, "Ti51": -1.03, "Ti55": -1.13}, "work_function_eV": 3.99, "cell's_moment_by_method_muB": {"r²SCAN+rVV10": 4.2, "rev-vdW-DF2": 10.1, "RPBE": 5.0}, "dipole_e_Å": 0.06}, {"state": "the leaving gas", "is": "a molecule of TiBr₂", "lengths_Å": {"Ti65–Br68": 2.38}, "bonded_neighbours_Å": {"Ti65": "Br66 2.38, Br68 2.38", "Br68": "Ti65 2.38"}, "bader_charges_e": {"Ti65": 1.31, "Br68": -0.65}, "loewdin_charges_e": {"Ti65": 0.92, "Br68": -0.41, "mean of all atoms": 0.03}, "moments_muB": {"molecule": 2.0, "Ti65": 2.02}, "homo_lumo_gap_eV": {"r²SCAN+rVV10": 1.46}}]}, "structures": {"about": "Positions in Å of the reacting groups and the atoms that hold them, with the vacuum along +z. The minima and saddles are r²SCAN+rVV10's. The slab is periodic in its plane, so two bonded atoms may be printed a cell apart.", "the path's start": "Ti49 1.59 0.95 12.97; Ti50 0.11 3.35 13.15; Ti51 -1.43 5.89 13.04; Ti53 4.32 0.90 12.99; Ti54 2.97 3.36 12.52; Ti55 1.54 5.84 13.15; Ti57 7.28 0.87 13.00; Ti58 5.77 3.42 12.99; Ti59 4.36 5.75 12.97; Ti65 3.34 3.14 14.79; Br66 5.69 1.78 15.15; Br68 -0.06 5.10 15.17", "the saddle": "Ti49 1.57 0.94 12.94; Ti50 0.12 3.33 13.12; Ti51 -1.36 5.85 13.07; Ti53 4.27 0.92 13.02; Ti54 2.94 3.37 12.45; Ti55 1.56 5.84 13.12; Ti57 7.26 0.88 13.00; Ti58 5.73 3.44 13.02; Ti59 4.36 5.77 12.94; Ti65 3.06 3.30 14.75; Br66 5.47 1.91 15.21; Br68 0.52 4.77 15.33", "the path's end": "Ti49 1.60 0.97 12.95; Ti50 0.11 3.40 13.22; Ti51 -1.39 5.87 12.87; Ti53 4.30 0.89 12.99; Ti54 2.96 3.36 12.44; Ti55 1.51 5.81 13.22; Ti57 7.27 0.87 13.02; Ti58 5.77 3.43 12.99; Ti59 4.36 5.74 12.95; Ti65 3.19 3.23 14.74; Br66 5.53 1.88 15.17; Br68 1.02 4.48 15.56"}, "notes_on_the_results": {"doubts": ["This slab's lowest state is magnetic in r²SCAN+rVV10, and more weakly so in RPBE, which wasn't checked against a measurement."]}, "run_times": ["search for an adatom's site with the learned potential PET-MAD and D3(BJ), 2 runs (70 atoms): 492 to 582 s each on 16 vCPUs (AMD EPYC).", "r²SCAN+rVV10 relaxation, with the learned potential PET-MAD choosing the steps, 14 runs (67 to 70 atoms): 350 to 1,863 s each on 32 vCPUs (AMD EPYC, AMD EPYC 9755, Intel Xeon).", "r²SCAN+rVV10 single point, with a search for lower electronic states, 18 runs (67 to 70 atoms): 268 to 1,220 s each on 32 vCPUs (AMD EPYC, AMD EPYC 9755, Intel Xeon).", "r²SCAN+rVV10 relaxations of a molecule in the DFT code, from several shapes and spins (3 atoms): 646 s on 8 vCPUs (Intel Xeon).", "starts for a second search with the learned potential PET-MAD and D3(BJ), 2 runs (70 atoms): 186 to 203 s each on 8 vCPUs (AMD EPYC).", "searches for saddles and their ends with a learned potential, and not DFT, 7 runs (70 atoms): 2 to 98 s each on one shared H100.", "single points on a second search's paths with the learned potential PET-MAD and D3(BJ), 2 runs (70 atoms): 31 s each on 4 vCPUs (Intel Xeon).", "search for the step's paths with the learned potential PET-MAD and D3(BJ), 2 runs (70 atoms): 388 to 815 s each on 16 vCPUs (Intel Xeon).", "r²SCAN+rVV10 search for saddles and their ends in the DFT code, with the learned potential PET-MAD choosing the steps, 2 runs (70 atoms): 3,155 to 5,868 s each on 32 vCPUs (AMD EPYC 9755, Intel Xeon).", "relaxations with the learned potential PET-MAD and D3(BJ) (67 atoms): 170 s on 8 vCPUs (Intel Xeon).", "r²SCAN+rVV10 relaxation of a molecule in the DFT code, with the learned potential PET-MAD choosing the steps, 2 runs (3 atoms): 43 to 231 s each on 8 vCPUs (AMD EPYC).", "r²SCAN+rVV10 single point of a molecule in the DFT code, with a search for lower electronic states, 2 runs (3 atoms): 39 to 118 s each on 8 vCPUs (AMD EPYC).", "rev-vdW-DF2 single point of a molecule in the DFT code, with a search for lower electronic states (3 atoms): 35 s on 8 vCPUs (Intel Xeon).", "RPBE single point of a molecule in the DFT code, with a search for lower electronic states (3 atoms): 21 s on 8 vCPUs (Intel Xeon).", "rev-vdW-DF2 single point, with a search for lower electronic states, 2 runs (70 atoms): 483 to 973 s each on 32 vCPUs (AMD EPYC 9755).", "RPBE single point, with a search for lower electronic states, 2 runs (70 atoms): 321 to 336 s each on 32 vCPUs (AMD EPYC 9755).", "rev-vdW-DF2 single points on 3 structures in the DFT code, with a search for lower electronic states, 2 runs (70 atoms): 2,793 to 3,197 s each on 32 vCPUs (AMD EPYC 9755, Intel Xeon).", "RPBE single points on 3 structures in the DFT code, with a search for lower electronic states, 2 runs (70 atoms): 1,062 to 1,102 s each on 32 vCPUs (AMD EPYC 9755, Intel Xeon).", "r²SCAN+rVV10 force constants by finite differences in the DFT code, 7 runs (67 to 70 atoms): 1,445 to 3,169 s each on 32 vCPUs (AMD EPYC, AMD EPYC 9755, Intel Xeon).", "r²SCAN+rVV10 force constants by finite differences in the DFT code (3 atoms): 179 s on 8 vCPUs (Intel Xeon).", "relaxations with a learned potential, and not DFT (70 atoms): 1 s on one shared H100.", "r²SCAN+rVV10 rough relaxation of a proposed saddle across its mode in the DFT code, with the learned potential PET-MAD choosing the steps (70 atoms): 632 s on 32 vCPUs (AMD EPYC 9755)."]}